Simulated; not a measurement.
{"formula": "LaRuPO", "space_group": "P4/nmm", "property": "orbital make-up of the electronic states", "method": {"name": "r²SCAN, with Löwdin's projections of the states", "program": "our DFT code", "known_error": "In our tests on 61 crystals, our DFT code and VASP agreed within 0.05 eV on a centre and 1 point on a share nine times in ten, but another choice of orbitals often changes a share by 10 to 60% of itself, and typically moves a centre by 0.1 eV, or by 0.3 for an early metal's d and 0.7 for a metal's p."}, "notes": ["Our DFT code projects the states on free atoms' orbitals, made orthogonal by Löwdin's method, and our own script averages over energy, so counts and shares are approximate.", "A shell's centre is the mean energy of the middle 80% of its filled states, over all its element's atoms, and its marks are the means around their 10% and 90% points. Its count includes its share of the bonds, so a formally empty shell has one too.", "What a shell has below the lowest energy that is counted, as in the 2s bands of N, O and F, is left out, so its count can be short.", "Energies are from the Fermi level, and states are counted down to −12 eV. A shell may have gaps between its marks, so its centre is a mean and needn't be a level. Weight in a distant band can pull a mark far out, and the centre too.", "Densities of states are of both spins, and are converged to about 5%, except beside narrow peaks and in dips. Those at the Fermi level are averaged over about 0.1 eV, so beside a steep edge they take in its tail.", "The rest of the states lies in shells that aren't named, such as most elements' outer s, or in no orbital, as between the atoms. Most metals' empty p shells aren't projected on, so their neighbours' counts and shares take in part of that weight.", "The d shell of La is wide enough to take in part of the neighbours' states, so its weight in the filled states and at the Fermi level can be too high.", "The f shell of La is empty in the free atom, so its count is mixed in from other states, and its weight in the filled states and at the Fermi level depends much on the projection."], "structure": {"origin_choice": 2, "cell": {"a": 4.043, "c": 8.524}, "sites": [["La", "2c", 0.25, 0.25, 0.3553], ["Ru", "2a", 0.75, 0.25, 0], ["P", "2c", 0.25, 0.25, 0.8653], ["O", "2b", 0.75, 0.25, 0.5]], "relaxed_in": "r²SCAN", "starting_structure": "a calculated one, made by putting other elements into a structure from the Materials Project or the Crystallography Open Database and relaxing it with the learned potential PET-OMat"}, "values": {"filled_shells": {"La 5d": {"electrons_per_atom": 1.4, "centre_eV": -4.04, "lower_mark_eV": -6.0, "upper_mark_eV": -1.5}, "La 4f": {"electrons_per_atom": 0.2, "centre_eV": -3.19, "lower_mark_eV": -4.5, "upper_mark_eV": -0.9}, "Ru 4d": {"electrons_per_atom": 7.5, "centre_eV": -2.71, "lower_mark_eV": -5.8, "upper_mark_eV": -0.7}, "P 3p": {"electrons_per_atom": 3.4, "centre_eV": -4.14, "lower_mark_eV": -5.7, "upper_mark_eV": -1.5}, "O 2p": {"electrons_per_atom": 4.6, "centre_eV": -3.85, "lower_mark_eV": -4.7, "upper_mark_eV": -2.9}}, "states_at_the_fermi_level_per_eV_per_atom": 0.3, "mean_states_per_eV_per_atom_in_ranges_from_the_fermi_level": {"−1.5 to 0 eV": 0.54, "−0.3 to 0 eV": 0.34, "0 to 0.3 eV": 0.18, "0 to 1.5 eV": 0.17}, "shares_at_the_fermi_level_percent": {"Ru 4d": 52, "P 3p": 22, "La 5d": 10, "O 2p": 2, "La 4f": 2, "the rest": 12}, "states_at_the_fermi_level_per_eV_per_atom_of_its_element": {"La 5d": 0.12, "La 4f": 0.026, "Ru 4d": 0.62, "P 3p": 0.26, "O 2p": 0.03}}, "ground_state": {"method": "r²SCAN", "program": "our DFT code", "energy_above_hull_meV_per_atom": 0, "magnetic_order": "none"}, "notes_on_the_results": {"notes": ["Within 1.5 eV of the Fermi level the density of states, per eV and atom and averaged over about 0.1 eV, is highest (0.87) at −1.05 eV. It stays above half of that from −1.93 to −0.68 eV, which reaches beyond those 1.5 eV. Within 1.5 eV of the Fermi level it is lowest (0.11) at +0.45 eV."]}, "run_times": {"this_property": ["Our DFT code, r²SCAN single point with density of states (8 atoms, 324 k-points, 2,048-point k-mesh for the density of states): 46 s on 4 vCPUs (AMD EPYC)."]}}